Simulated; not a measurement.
{"formula": "TiNb2Zn6", "space_group": "P6/mmm", "property": "relaxed structure and formation energy", "method": {"name": "r²SCAN", "program": "dft", "known_error": "On alloys and other crystals with few anions or none in our tests, it missed measured formation enthalpies by 0.05 eV per atom and volumes by 1.5% on average. Its competing phases and elements may have used any of our builds. Put on one zero, their energies agreed within 0.13 meV per atom in nine of ten, but about one magnetic run in fifty ended in another state."}, "notes": ["A learned potential took the relaxation's first steps, and DFT finished it. No distortion of lower symmetry was looked for, except any that an order of spins or orbitals brings, so the crystal may be unstable against one.", "The hull is built from a list of measured and predicted phases of these elements, in the same method. Most of those were relaxed by a learned potential and then loosely by DFT, which in a few left the potential's cell as it was.", "In our tests the cohesive energies of 22 transition metals missed by 0.4 eV per atom on average, and a compound carries its elements' errors in proportion.", "The states at the Fermi level are averaged over about 0.1 eV.", "The formation energy is relative to ω-Ti (lower in r²SCAN than its usual form), bcc Nb and hcp Zn.", "Our list of phases has no other structure of this formula, so none was compared."], "caution": "Some of these results are doubtful; see the notes after them.", "values": {"formation_energy_eV_per_atom": -0.137, "energy_above_hull_meV_per_atom": 115, "cohesive_energy_eV_per_atom": 3.07, "band_gap_eV": 0.0, "states_at_fermi_level_per_eV_per_atom": 0.42, "unenhanced_sommerfeld_coefficient_mJ_per_K2_per_mol_of_atoms": 1.0, "density_g_per_cm3": 7.63, "volume_Å3_per_atom": 15.13, "magnetic_order": "ferromagnetic", "kind_of_order_is_decided_in_this_method": false, "net_moment_μB_per_formula_unit": 0.1, "dimensions_of_bonding": 3, "is_polar": false, "nearest_neighbours_Å": {"Zn–Zn": 2.42, "Ti–Zn": 2.84, "Nb–Zn": 2.85}, "neighbours": {"Ti": "12 Zn at 2.84 Å and 2 Ti at 2.95 Å", "Nb": "12 Zn at 2.85 Å and 2 Nb at 2.95 Å", "Zn": "5 Zn (2 at 2.42, 1 at 2.45 and 2 at 2.95 Å), 2 Ti at 2.84 Å and 4 Nb at 2.85 Å"}, "lowest_mixture_of_other_formulas": [{"formula": "NbZn2", "space_group": "P6_3/mmc", "share_of_atoms": 0.667, "formation_energy_eV_per_atom": -0.232, "structure_is_from": "the Materials Project"}, {"formula": "TiZn2", "space_group": "P6_3/mmc", "share_of_atoms": 0.333, "formation_energy_eV_per_atom": -0.29, "structure_is_from": "the Materials Project"}], "energy_above_that_mixture_meV_per_atom": 115}, "structure": {"cell": {"a": 7.299, "c": 2.951}, "sites": [["Ti", "1a", 0, 0, 0], ["Nb", "2c", "1/3", "2/3", 0], ["Zn", "6k", 0.3322, 0, 0.5]], "relaxed_in": "r²SCAN", "before_relaxation": {"source": "a calculated one from the Alexandria database", "space_group": "P6/mmm", "cell": {"a": 7.387, "c": 2.969}, "sites": [["Ti", "1a", 0, 0, 0], ["Nb", "2c", "1/3", "2/3", 0], ["Zn", "6k", 0.3323, 0, 0.5]]}}, "notes_on_the_results": {"notes": ["The magnetic order is undecided, since the lowest states are too close to rank with confidence. DFT often gives a metal weak moments that the real one lacks, so this one's may not be real."]}, "run_times": {"relaxation_and_ground_state": ["The learned potential PET-MAD, first guess at the structure, which DFT may not use (9 atoms): 15 s on 4 vCPUs (AMD EPYC).", "r²SCAN single point, 9 runs: from 7 s (9 atoms, 432 k-points, light settings) to 45 s (9 atoms, 833 k-points, spin-polarised) on 4 vCPUs (Intel Xeon), summing to 2.9 min.", "r²SCAN single point, 2 runs (18 atoms, 216 k-points, spin-polarised, light settings): 35 to 39 s each on 16 vCPUs (Intel Xeon).", "r²SCAN relaxation (9 atoms, 325 k-points, 5 steps): 14 s on 4 vCPUs (Intel Xeon).", "r²SCAN single point with band energies (9 atoms, 833 k-points, bands at 156 k-points, spin-polarised): 30 s on 16 vCPUs (Intel Xeon).", "Together these used 41 vCPU-minutes."]}}